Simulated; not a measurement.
{"formula": "Sc3NiRh2Sn3", "space_group": "P-62m", "property": "Bader charges", "method": {"name": "r²SCAN, with Bader's analysis of the density", "program": "our DFT code", "known_error": "In our tests on over 100 crystals, our DFT code's and VASP's mean charges of an element differed by 0.01 e in the median, and by about 0.3 e at most, in perchlorates, where our DFT code's match a calculation with all the electrons."}, "notes": ["A Bader charge is not an oxidation state: in a salt it's usually smaller, and in an alloy it also counts how the atoms share the space.", "Our own script averages the atoms' charges, and gives any maximum of the density on a bond between two like atoms of a non-metal or metalloid to those atoms.", "Electrons between the atoms, as in an electride, count as an atom's unless the density has a maximum there.", "The values leave out spin–orbit coupling."], "structure": {"cell": {"a": 7.464, "c": 3.384}, "sites": [["Sc", "3f", 0.3958, 0, 0], ["Ni", "1a", 0, 0, 0], ["Rh", "2d", "1/3", "2/3", 0.5], ["Sn", "3g", 0.7331, 0, 0.5]], "relaxed_in": "r²SCAN", "starting_structure": "a calculated one from the Open Quantum Materials Database"}, "values": {"mean_charges_e": {"Sc": 1.56, "Ni": -0.81, "Rh": -1.52, "Sn": -0.28}, "mean_basin_volumes_Å3": {"Sc": 11.0, "Ni": 15.6, "Rh": 23.7, "Sn": 22.4}}, "ground_state": {"method": "r²SCAN", "program": "our DFT code", "energy_above_hull_meV_per_atom": 0, "magnetic_order": "none"}, "run_times": {"this_property": ["Our DFT code, r²SCAN single point with Bader charges (9 atoms, 735 k-points): 34 s on 4 vCPUs (AMD EPYC)."]}}